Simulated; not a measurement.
{"formula": "DyPd2Sn", "space_group": "Fm-3m", "property": "plasma frequency and Fermi velocity", "method": {"name": "r²SCAN", "program": "Our DFT code and BoltzTraP2 26.3.1", "known_error": "In our tests on 28 metals, its plasma frequencies missed the measured ones by 13% in the median and were mostly too high, most of all in the magnets Fe and FeSn, at 1.7 and 2.6 times the measured."}, "notes": ["BoltzTraP2 interpolated the bands from 220 irreducible k-points. The sums over the Fermi surface are at 300 K, without spin–orbit coupling. The plasma frequency is Drude's, unscreened. All electrons are taken to have one mean free path λ, which isn't calculated. Correlations that make electrons heavier are left out.", "The remaining notes are on the crystal's structure and ground state.", "A real form can lie above another if it is made at high pressure or temperature. DFT can also misrank two forms, as r²SCAN puts rutile above anatase, and hcp Co above bcc.", "Dy is calculated as trivalent, with its 4f electrons held in the core, so their moment and levels are left out. Its PAW file is pslibrary's, regenerated with an added f projector that was set by agreement with VASP.", "The ground state's values with spin–orbit coupling are our DFT code's without it, plus the changes that VASP finds in r²SCAN, since our DFT code can't add it with our PAW files that hold 4f electrons in the core."], "caution": "The crystal's structure or ground state is in some doubt; see the notes after the results.", "structure": {"cell": {"a": 6.735}, "sites": [["Dy", "4a", 0, 0, 0], ["Pd", "8c", 0.25, 0.25, 0.25], ["Sn", "4b", 0.5, 0.5, 0.5]], "relaxed_in": "r²SCAN", "starting_structure": "a measured one from the Crystallography Open Database"}, "values": {"plasma_frequency_eV": 4.61, "rms_fermi_velocity_1e5_m_per_s": 5.83, "resistivity_times_mean_free_path_1e-16_ohm_m2": 14.3}, "ground_state": {"method": "r²SCAN", "program": "our DFT code", "energy_above_hull_meV_per_atom": 15, "magnetic_order_without_4f_moments": "none"}, "notes_on_the_results": {"notes": ["On their own k-mesh, these sums have 0.46 states per eV and atom at the Fermi level.", "The remaining notes are on the crystal's structure and ground state.", "The crystal lies 15 meV per atom above another structure of this formula, one from OQMD in space group P6_3/mmc."]}, "run_times": {"this_property": ["Our DFT code, r²SCAN single point with band energies, 5 runs (4 atoms, 8×8×8 k-mesh): from 8 s (bands at 45 k-points) to 14 s (bands at 320 k-points) on 4 vCPUs (AMD EPYC), summing to 53 s.", "BoltzTraP2, band interpolation and Boltzmann transport, 3 runs (4 atoms, 4 bands): from 10 s (220 irreducible k-points) to 13 s (104 irreducible k-points) on 4 vCPUs (Intel Xeon), summing to 35 s.", "Together these used 5.9 vCPU-minutes."]}}